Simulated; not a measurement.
{"formula": "Pt2NbGe", "space_group": "Pmma", "property": "electric field gradients and quadrupole couplings", "method": {"name": "r²SCAN", "program": "dft", "known_error": "These runs use's own PAW data, which differ from the ground state's."}, "notes": ["The gradients are for atoms at rest. Vzz is the tensor's principal value of largest size. A coupling is the size of eQVzz/h, for the isotope's tabulated quadrupole moment Q (Stone, IAEA, INDC(NDS)-0833, 2021).", "Spin–orbit coupling is left out, which can move the gradients at and beside Pt. In our tests it moved some heavy elements' by next to nothing, and Bi's in Bi₂Se₃ by over half.", "We haven't compared a gradient at Pt with measurement, so the known error doesn't cover it."], "caution": "Some of these results are doubtful; see the notes after them.", "structure": {"cell": {"a": 7.299, "b": 2.882, "c": 6.31}, "sites": [["Pt", "4i", 0.0587, 0, 0.2227], ["Nb", "2f", 0.25, 0.5, 0.9202], ["Ge", "2e", 0.25, 0, 0.553]], "relaxed_in": "r²SCAN", "starting_structure": "a calculated one from the Alexandria database"}, "values": {"sites": {"Pt": {"Vzz_1e21_V_per_m2": 12.6, "asymmetry": 0.84, "Vzz_axis": "at 59° to its shortest bond (to Ge)"}, "Nb": {"Vzz_1e21_V_per_m2": -3.89, "asymmetry": 0.44, "isotope": "93Nb", "quadrupole_coupling_size_MHz": 30.1, "highest_NQR_line_MHz": 4.93}, "Ge": {"Vzz_1e21_V_per_m2": -9.81, "asymmetry": 0.26, "isotope": "73Ge", "quadrupole_coupling_size_MHz": 46.5, "highest_NQR_line_MHz": 7.71}}}, "ground_state": {"method": "r²SCAN", "program": "dft", "energy_above_hull_meV_per_atom": 58, "magnetic_order": "none"}, "notes_on_the_results": {"notes": ["By Löwdin's projections in the DFT code, Pt's d orbitals hold 8.91 electrons, and dxy + dx²−y² − (dxz + dyz)/2 − dz² is +0.01, with z along the axis of Vzz. These counts move charge from anions to cations, so they compare only between sites with like neighbours, and to about 0.03 electron. A positive imbalance makes Vzz more positive, but uneven p orbitals, which aren't counted, often outweigh it.", "The gradient at Pt is what is left of large parts that cancel.", "At Nb and Ge, a coarser mesh of k-points may change the gradient by up to a quarter, or by 0.04 × 10²¹ V/m² where it is small.", "Where the asymmetry is near 1, Vzz's sign and axis say little."]}, "run_times": {"this_property": ["r²SCAN single point with electric field gradients (8 atoms, 2,880 k-points): 2.4 min on 4 vCPUs (Intel Xeon).", "r²SCAN single point with electric field gradients on a coarser k-mesh as a check (8 atoms, 1,344 k-points): 43 s on 4 vCPUs (Intel Xeon).", "r²SCAN single point (8 atoms, 650 k-points): 33 s on 4 vCPUs (AMD EPYC).", "Together these used 15 vCPU-minutes."]}}